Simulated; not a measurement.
{"formula": "RhPt2Al3", "space_group": "P4/mmm", "property": "Bader charges", "method": {"name": "r²SCAN, with Bader's analysis of the density", "program": "our DFT code", "known_error": "In our tests on over 100 crystals, our DFT code's and VASP's mean charges of an element differed by 0.01 e in the median, and by about 0.3 e at most, in perchlorates, where our DFT code's match a calculation with all the electrons."}, "notes": ["A Bader charge is not an oxidation state: in a salt it's usually smaller, and in an alloy it also counts how the atoms share the space.", "Our own script averages the atoms' charges, and gives any maximum of the density on a bond between two like atoms of a non-metal or metalloid to those atoms.", "Electrons between the atoms, as in an electride, count as an atom's unless the density has a maximum there.", "The values leave out spin–orbit coupling."], "structure": {"cell": {"a": 2.94, "c": 9.731}, "sites": [["Rh", "1a", 0, 0, 0], ["Pt", "2g", 0, 0, 0.3276], ["Al", "1d", 0.5, 0.5, 0.5], ["Al", "2h", 0.5, 0.5, 0.1577]], "relaxed_in": "r²SCAN", "starting_structure": "a calculated one from the Alexandria database"}, "values": {"mean_charges_e": {"Rh": -2.17, "Pt": -2.1, "Al": 2.13}, "mean_basin_volumes_Å3": {"Rh": 21.9, "Pt": 23.5, "Al": 5.1}}, "ground_state": {"method": "r²SCAN", "program": "our DFT code", "energy_above_hull_meV_per_atom": 96, "magnetic_order": "none"}, "run_times": {"this_property": ["Our DFT code, r²SCAN single point with Bader charges (6 atoms, 1,014 k-points): 16 s on 4 vCPUs (AMD EPYC)."]}}